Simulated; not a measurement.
{"step": "cyclo[CH(Si)CHCHCHCH]* → (Cp)* + Si*", "abbreviations": {"Cp": "cyclopentadienyl, C5H5"}, "face": "δ-Ni₂Si(100)", "about": "Part of a network of reactions for the thermal atomic layer deposition of Ni2Si on itself. The slab was cut from the crystal at rev-vdW-DF2's lattice (a = 5.016, b = 3.715, c = 7.040 Å), and is 6.9 Å thick, with its lowest 44% of atoms held and Ni outermost. In rev-vdW-DF2 it had the lowest surface energy, by only 1 to 3%, of 57 endings of 9 low-index faces that aren't polar, each in its smallest cell, at chemical potentials midway between those of the film's equilibria with its two neighbouring solids. In rev-vdW-DF2's tests of this slab with Cl, CO and an adatom, a finer k-mesh than the energies' moved an energy of adsorption by up to 0.007 eV (0.5%), a wider cell (where the site was the same) by 0.009 eV (0.7%), and more held layers by 0.07 eV (5.0%), where the percentages are of those energies' mean size. The film is taken to be this form of the crystal, though it may grow in another, or be amorphous.", "method": "Plane-wave PAW DFT in our DFT code. rev-vdW-DF2 made the structures and vibrations, from starts that learned potentials proposed, and r²SCAN+rVV10, optB88-vdW and RPBE are single points on those structures. optB88-vdW is close kin to rev-vdW-DF2, so their agreement shows little, and RPBE has no dispersion, so it binds large fragments too weakly. A star marks what is adsorbed. Each fragment is alone in its cell on a clean face, where a film that grows is crowded and rough. Energies are electronic, with no zero-point energy unless they say so. The slab is Ni48Si24, with its lowest 32 atoms held, in a cell of 1.05 nm² by 22.5 Å, with a dipole correction. Its k-mesh is 2×2 shifted for structures and 3×3 for energies, which are extrapolated from a Gaussian smearing of 0.2 eV. Each energy had a search for lower electronic states. rev-vdW-DF2's also tested for a magnet, and the other methods have spin only where it found one. Wavenumbers are with the slab held still, so by the reduced mass the stretch of a bond to one of its atoms is too low, by up to about half where that atom is much the lighter. Reactants and products are each at their lowest found, and apart, from runs that aren't among those timed here. Atoms count as bonded within 1.22 times the sum of their covalent radii plus 0.1 Å, and hollows of different stacking aren't told apart.", "search": "The learned potential PET-MAD began 18 scans and 40 guesses with the bonds half made, and refined the lowest, which it also tried at 24 other places. Another learned potential climbed from 32 copies of the lowest tops. DFT tried 2 of the lowest paths, and a lower one may exist. Moves between sites and conformers are taken to be faster than the step. One calculator jumped between all these structures, which is the likely cause of any warning on its trajectory's energy.", "known_errors": ["Against 15 barriers of small molecules on Ru, Rh, Ir and NiAl, derived from measurements (three are those of functionals that match molecular beams, one of them RPBE), the mean absolute error was 0.41 eV (46% of the mean size) in rev-vdW-DF2, 0.50 (55%) in r²SCAN+rVV10, 0.35 (39%) in optB88-vdW and 0.16 (18%) in RPBE. On average rev-vdW-DF2 put the 7 from the gas 0.56 eV (77%) too low, the 5 splittings on the surface 0.29 eV (31%) too low and the 3 recombinations 0.28 eV (22%) too high. In rev-vdW-DF2, 29 differences between them of over 0.2 eV (0.87 on average) were 58% off, and 86% had the right sign. So rev-vdW-DF2 missed our pass mark (0.2 eV and 25%, with differences under 50% off and 85% right in sign). RPBE met it. Trends between faces are barely tested. No measured case had a halogen, a precursor or a large ligand, or was on Mo or a silicide.", "A random 162 steps were searched again on PET-MAD alone, about three times as hard and from another seed. In rev-vdW-DF2 its top was over 0.1 eV lower (about 14% of a typical barrier) in 24, and that much higher in 11. Only 10 of the lower ones were converged saddles that lead to the products, and those were at most 0.5 eV lower.", "As a test of the program alone, VASP made r²SCAN+rVV10 single points on the same structures for 1099 steps of smaller fragments without spin. Its barriers differed from our DFT code's by a mean 0.004 eV (0.6% of their mean size), and by at most 0.03."], "outcome": "The top is a saddle that was converged on DFT's forces, with a negative curvature along its mode. DFT relaxations from its two sides gave the structures before and after it. Those could stop at 0.05 eV/Å, so either may be a shelf and no true minimum.", "top_above_the_reactants_eV": {"rev-vdW-DF2": 0.67, "r²SCAN+rVV10": 0.78, "optB88-vdW": 0.63, "RPBE": 0.62, "range": "0.16 eV, 24% of their mean size (0.15 eV without RPBE)"}, "reaction_energy_eV": {"rev-vdW-DF2": 0.32, "r²SCAN+rVV10": 0.57, "optB88-vdW": 0.26, "RPBE": 0.25, "range": "0.32 eV, 91% of their mean size (0.31 eV without RPBE)", "signs": "agree"}, "rates": {"about": "By transition-state theory, at kT/h over the highest in free energy of the top and the two sides, with no tunnelling, diffusion or count of equivalent paths. Where two fragments meet, a constant is per site, and is to be multiplied by both coverages. The adsorbate's atoms vibrate harmonically on a rigid slab, with imaginary modes and those under 50 cm⁻¹ raised to that, which understates the entropy of what is loosely bound.", "°C": [200, 300, 400], "forward": {"rev-vdW-DF2_zero_point_change_to_the_top_eV": -0.04, "rev-vdW-DF2_prefactor_over_the_top_at_300_°C_per_s": "2.4e+13", "log10_rate_constant_per_s": {"rev-vdW-DF2": [6.6, 7.9, 8.7], "r²SCAN+rVV10": [5.4, 6.9, 7.9], "optB88-vdW": [7.0, 8.2, 9.0], "RPBE": [7.1, 8.3, 9.1], "range": [1.7, 1.4, 1.2], "range_without_RPBE": [1.6, 1.3, 1.1]}}, "backward": {"rev-vdW-DF2_zero_point_change_to_the_top_eV": 0.02, "rev-vdW-DF2_prefactor_over_the_top_at_300_°C_per_s": "1.7e+12", "log10_rate_constant_per_s": {"rev-vdW-DF2": [8.3, 9.0, 9.5], "r²SCAN+rVV10": [9.8, 10.2, 10.5], "optB88-vdW": [8.0, 8.7, 9.3], "RPBE": [8.0, 8.7, 9.3], "range": [1.8, 1.5, 1.2], "range_without_RPBE": [1.8, 1.5, 1.2]}}}, "in_rev-vdW-DF2": {"apart": {"cyclo[CH(Si)CHCHCHCH]*": "Si to 3 Ni and 3 Si; C to 1 Ni (×4)", "(Cp)*": "C to 1 Ni (×5)", "Si*": "Si to 4 Ni and 1 Si"}, "along_the_path": {"before": {"eV_against_the_top_on_the_structures_mesh": -0.68, "parting_Si1–C2_Å": 1.97, "bonded": "Si to 3 Ni and 3 Si; C to 1 Ni (×4)"}, "top": {"eV_against_the_top_on_the_structures_mesh": 0.0, "parting_Si1–C2_Å": 2.94, "bonded": "Si to 3 Ni and 3 Si; C to 1 Ni (×4)"}, "after": {"eV_against_the_top_on_the_structures_mesh": -0.01, "parting_Si1–C2_Å": 3.15, "bonded": "Si to 3 Ni and 3 Si; C to 1 Ni (×4)"}}, "at_the_top": {"bonds_to_the_slab_Å": {"Si1–Ni(s)": [2.33, 2.33, 2.49], "Si1–Si(s)": [2.57, 2.62, 2.62], "C4–Ni(s)": [2.19], "C6–Ni(s)": [2.1], "C8–Ni(s)": [2.1], "C10–Ni(s)": [2.19]}, "own_bonds_Å": {"C2–C4": 1.43, "C4–C6": 1.43, "C6–C8": 1.49, "C2–C10": 1.43, "C8–C10": 1.43}, "bader_charge_e": -0.02, "bader_charges_e": {"Si1": 0.27, "C2": -0.06, "C4": -0.11, "C6": -0.13, "C8": -0.13, "C10": -0.11}, "work_function_eV": {"clean": 4.95, "with_it": 4.41}, "d_band_centre_of_the_bonded_atoms_when_clean_eV": -1.52, "largest_move_of_a_slab_atom_Å": 0.28, "wavenumbers_cm-1": "39i 101 132 151 163 246 260 295 301 575 576 669 733 745 758 773 817 839 933 976 1016 1033 1044 1230 1268 1293 1359 1380 3067 3076 3098 3099 3143", "structure_Å": "Si1 0.00 0.00 0.52; C2 1.57 1.65 2.38; H3 0.92 0.97 2.91; C4 2.96 1.43 2.15; H5 3.50 0.55 2.51; C6 3.57 2.68 1.79; H7 4.59 2.95 2.04; C8 2.48 3.70 1.79; H9 2.70 4.74 2.04; C10 1.27 3.04 2.15; H11 0.36 3.53 2.51; Ni(s) 0.09 0.10 -1.96; Si(s) -1.58 -1.67 -0.62; Si(s) -0.40 2.31 -0.67; Si(s) 2.32 -0.27 -0.67; Ni(s) -1.97 0.59 -0.57; Ni(s) 0.70 -1.93 -0.57; Ni(s) 3.77 1.43 0.11; Ni(s) 1.23 3.84 0.11"}}, "notes_on_the_results": {"doubts": ["Si* moves an atom of the slab by 0.76 Å, so it doesn't simply lie on the face as that was cut."]}, "run_times": ["a search for a fragment's poses with the learned potential PET-MAD (83 atoms): 680 s on 16 vCPUs (AMD EPYC).", "a search for a step's saddles with the learned potential PET-MAD (83 atoms): 752 s on 16 vCPUs (AMD EPYC).", "rev-vdW-DF2 search for a saddle and its ends in our DFT code, with the learned potential PET-MAD choosing the steps (83 atoms): 340 s on 16 vCPUs (AMD EPYC).", "rev-vdW-DF2 relaxation of a slab in our DFT code (72 atoms): 23 s on 16 vCPUs (AMD EPYC).", "rev-vdW-DF2 single point on a slab in our DFT code, with a search for lower electronic states, 3 runs (72 to 83 atoms): 21 to 328 s each on 16 vCPUs (AMD EPYC).", "r²SCAN+rVV10 single point on a slab in our DFT code, with a search for lower electronic states, 2 runs (72 to 83 atoms): 89 to 178 s each on 16 vCPUs (AMD EPYC).", "optB88-vdW single point on a slab in our DFT code, with a search for lower electronic states, 2 runs (72 to 83 atoms): 32 to 35 s each on 16 vCPUs (AMD EPYC).", "RPBE single point on a slab in our DFT code, with a search for lower electronic states, 2 runs (72 to 83 atoms): 26 to 32 s each on 16 vCPUs (AMD EPYC).", "searches for saddles and their ends with a learned potential, and not DFT (83 atoms): 56 s on one shared H100.", "rev-vdW-DF2 force constants of an adsorbate by finite differences in our DFT code, 2 runs (83 atoms): 486 to 635 s each on 16 vCPUs (AMD EPYC)."]}